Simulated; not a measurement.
{"material": "amorphous SiO₂/largely crystalline HfO₂ with an oxide layer of 75% Pb and 25% Sc", "family": "dipole layers between amorphous silica and largely crystalline hafnia", "design": {"dopant": "Sc", "codopant": "Pb", "share": 75}, "added_cations_1e14_per_cm2": {"Pb": 5.44, "Sc": 1.81}, "method": "Learned potentials made this structure. NEP89 quenched the two films, and PET-MAD relaxed them, and then, with every mass set to 25 u, melted the middle of the stack at 5000 K, held it at 3200 K for 4.5 ps, cooled it to 1400 K in 9 ps and then to 100 K, and relaxed it. r²SCAN at 500 eV (PAW, Γ point, dipole correction) then relaxed it for up to 12 steps, towards 0.12 eV/Å. Atoms tagged 0 stayed where the potentials put them, and those tagged 2 moved as one body. The undoped stacks' and crystalline oxides' values were calculated beforehand in the DFT code, with the same PAW files. A threshold shift is the vacuum step of a blank, which is the same stack with a layer of HfO₂, less this stack's.", "check_against_measurements": "This method missed its check: for six elements, differences between mean shifts were 0.32 V off, where 0.25 was allowed and predicting no change gives 0.44. That supports a large change's direction, and not its size. The other quantities are unchecked. No measured shift was compared for Pb. Measured with Sc alone, in other stacks: −0.05 V for a whole film of its oxide, with fixed charge taken out (Adachi et al., ECS Transactions 11(4), 157, 2007).", "limits": "There is no silicon channel, gate metal or fixed charge, and the layer was put at the interface by hand. The potentials have no explicit long-range electrostatics. PET-MAD's energies favour large dipoles more than r²SCAN's do, so it probably exaggerates differences between layers. The slab's free faces can set its gap. The melt's height is fixed by an assumed volume for each oxide, which the added thickness mostly repeats.", "note": "This is one small glass. Its step scatters from glass to glass by 0.6 to 1.2 V, depending on the layer, so only the mean of many is a prediction. A state's shares are as the DFT code divides it among the atoms, and another division would give other shares.", "zero_of_the_shifts": "The blank only adds HfO₂ to HfO₂, which should shift nothing, yet its vacuum step lies 0.26 ± 0.05 V from that of the stack with no layer, for an unknown cause. So the zero of these shifts is unsure by about that much, and those from the blank were mostly more negative than the measured ones.", "threshold_shift_of_all_cells_V": {"mean": -0.781, "standard_error": 0.069, "cells": 127, "mean_from_the_stack_with_no_layer": -0.507}, "left_out_of_the_mean_because": "the gap was under 0.2 eV", "r2SCAN": {"vacuum_step_hafnia_less_silica_eV": -2.902, "slab_gap_eV": 0.076, "highest_filled_state_shares": {"O": 0.95, "Si": 0.05, "Hf": 0.0, "Sc": 0.0, "Pb": 0.0}, "lowest_empty_state_shares": {"O": 0.38, "Si": 0.01, "Hf": 0.04, "Sc": 0.0, "Pb": 0.57}, "threshold_shift_V": 1.986, "largest_force_left_eV_per_angstrom": 0.148, "dopants": {"Pb": {"effective_coordination_number": 3.34, "oxygen_bond_angstrom": 2.349, "share_of_its_oxygens_on_Si": 0.4, "share_of_its_oxygens_on_Hf": 0.7}, "Sc": {"effective_coordination_number": 4.82, "oxygen_bond_angstrom": 2.071, "share_of_its_oxygens_on_Si": 0.44, "share_of_its_oxygens_on_Hf": 0.78}}, "Si_O_Si_bridges": 43, "oxygens_on_one_Si": 10, "O_O_bonds": 0}, "structure_from_the_learned_potentials": {"cell_angstrom": [10.5, 10.5, 30.0], "elements": "O O O O O O O O O O Si O O Si O Si O Si Si Si O O Si O Si Si O O O O O O O O O Si Si Si Si O O O O Si Si Si Si O O O O O O Si O Si Si Si O Si Si O O O Si O O O O O O O O O Hf O O Hf O O O O Hf Hf O Hf Hf O O O O O O O Hf Hf Hf O O O Hf O O O O Hf O O O O O Hf Hf O O O O Hf O O O Hf Hf O O Hf Hf O O O Hf O Hf O O Hf Hf O Hf O Hf O O O Sc Pb O Pb O Sc Pb O Pb Pb O O O O Pb O O", "tags": "11111101011001100110110011000111111010000000110010101101010001010100000021221212222211112112111112211221111222121222221121212211222221111121221111111111111111111", "positions_angstrom": [[4.48, 4.213, 13.314], [1.82, 4.596, 13.69], [8.449, 9.774, 10.505], [0.34, 0.021, 11.109], [0.85, 6.82, 12.978], [10.494, 2.556, 11.423], [4.453, 9.65, 7.02], [7.995, 7.563, 19.431], [8.537, 1.467, 6.572], [5.925, 6.902, 17.289], [1.082, 5.931, 14.284], [7.376, 3.233, 5.259], [0.946, 4.693, 7.261], [3.0, 3.555, 13.264], [5.549, 0.17, 10.782], [6.876, 3.673, 9.182], [5.668, 2.308, 6.784], [5.107, 9.999, 12.158], [1.291, 3.329, 10.764], [7.638, 4.477, 6.3], [1.045, 4.91, 10.953], [6.989, 2.123, 9.718], [7.037, 1.801, 6.044], [3.736, 7.984, 9.079], [10.349, 1.138, 12.214], [9.907, 10.108, 9.796], [4.227, 7.091, 6.673], [0.634, 2.072, 6.852], [2.06, 8.692, 7.154], [8.402, 5.875, 12.885], [7.015, 4.774, 10.363], [2.198, 7.214, 10.896], [6.611, 9.708, 12.736], [9.944, 7.006, 10.933], [8.787, 0.724, 12.582], [10.15, 5.696, 7.284], [8.595, 7.069, 11.8], [1.544, 3.213, 7.59], [5.978, 0.838, 9.431], [6.539, 0.26, 5.667], [0.088, 8.867, 8.986], [5.784, 6.479, 8.649], [7.687, 3.846, 7.798], [4.573, 2.698, 7.91], [6.241, 6.209, 10.163], [3.725, 7.588, 10.618], [0.469, 8.68, 7.404], [9.09, 5.178, 6.159], [4.785, 6.361, 10.944], [5.279, 3.87, 8.824], [4.208, 8.689, 11.726], [10.352, 9.984, 6.628], [2.551, 2.953, 11.798], [8.109, 9.803, 12.12], [9.738, 0.863, 8.759], [2.437, 2.904, 16.14], [5.798, 6.813, 7.042], [0.875, 6.445, 11.379], [4.536, 1.378, 8.866], [9.944, 0.983, 7.158], [3.575, 8.362, 7.49], [7.268, 7.244, 10.87], [6.461, 5.6, 6.213], [8.377, 8.007, 16.072], [6.073, 9.755, 6.883], [4.286, 0.357, 13.203], [9.519, 5.755, 8.778], [6.605, 8.215, 6.731], [3.15, 3.108, 7.249], [6.627, 10.364, 8.299], [1.504, 2.949, 9.178], [10.481, 7.232, 6.887], [4.691, 1.305, 22.924], [7.389, 4.657, 15.355], [1.189, 8.026, 24.314], [1.186, 9.28, 22.73], [0.075, 7.152, 17.749], [6.438, 5.442, 23.213], [2.889, 0.003, 21.062], [1.191, 6.555, 22.926], [6.437, 4.067, 24.683], [8.185, 9.282, 22.731], [9.938, 5.443, 23.213], [4.691, 2.774, 24.315], [4.251, 9.954, 18.76], [1.082, 3.87, 20.535], [10.087, 1.192, 19.203], [0.776, 4.997, 18.905], [8.188, 6.558, 22.923], [9.281, 2.089, 17.569], [2.87, 1.525, 16.889], [1.192, 4.029, 22.734], [8.207, 4.978, 18.934], [6.474, 9.985, 20.955], [8.138, 6.39, 14.835], [1.258, 9.185, 20.669], [2.935, 0.93, 18.847], [2.94, 1.627, 24.741], [2.938, 4.068, 24.692], [0.536, 1.198, 13.684], [8.081, 3.851, 20.684], [9.934, 1.628, 24.741], [2.94, 6.878, 24.741], [6.313, 7.163, 14.451], [1.113, 10.23, 18.915], [6.444, 6.254, 19.022], [2.848, 4.305, 16.771], [6.438, 9.318, 24.689], [8.189, 1.31, 22.915], [4.689, 6.557, 22.922], [9.911, 0.03, 21.056], [9.936, 0.192, 23.214], [4.885, 3.716, 20.595], [6.437, 6.876, 24.74], [9.938, 6.878, 24.739], [4.695, 9.281, 22.728], [4.686, 4.03, 22.732], [2.938, 0.192, 23.213], [2.736, 7.949, 20.508], [8.815, 10.054, 18.735], [1.188, 1.305, 22.93], [4.57, 9.198, 20.549], [4.69, 8.026, 24.313], [9.714, 2.681, 20.521], [2.939, 9.319, 24.682], [8.189, 2.776, 24.31], [9.934, 1.648, 15.623], [6.524, 5.227, 21.113], [8.189, 4.034, 22.728], [6.443, 1.625, 24.738], [8.188, 8.027, 24.314], [9.937, 4.07, 24.685], [6.441, 0.19, 23.213], [2.912, 4.812, 20.904], [3.965, 2.231, 19.813], [9.742, 6.391, 19.413], [8.31, 9.236, 20.534], [9.959, 5.191, 21.101], [1.189, 2.778, 24.318], [1.358, 2.26, 19.357], [2.94, 5.44, 23.218], [9.934, 9.319, 24.686], [10.147, 7.956, 20.616], [5.182, 7.418, 19.994], [1.05, 5.355, 16.858], [4.338, 6.456, 13.79], [8.085, 2.083, 15.08], [7.135, 3.4, 13.443], [8.755, 8.432, 12.728], [9.7, 8.916, 17.229], [7.206, 3.069, 17.035], [2.014, 6.548, 15.445], [3.269, 6.353, 18.948], [6.191, 8.699, 16.165], [0.804, 3.09, 16.033], [10.204, 5.629, 15.131], [2.95, 2.497, 14.57], [10.416, 10.351, 16.134], [2.545, 0.116, 14.523], [5.054, 4.768, 18.935], [6.621, 2.649, 20.405]]}, "structure_after_r2SCAN": {"cell_angstrom": [10.5, 10.5, 30.0], "elements": "O O O O O O O O O O Si O O Si O Si O Si Si Si O O Si O Si Si O O O O O O O O O Si Si Si Si O O O O Si Si Si Si O O O O O O Si O Si Si Si O Si Si O O O Si O O O O O O O O O Hf O O Hf O O O O Hf Hf O Hf Hf O O O O O O O Hf Hf Hf O O O Hf O O O O Hf O O O O O Hf Hf O O O O Hf O O O Hf Hf O O Hf Hf O O O Hf O Hf O O Hf Hf O Hf O Hf O O O Sc Pb O Pb O Sc Pb O Pb Pb O O O O Pb O O", "tags": "11111101011001100110110011000111111010000000110010101101010001010100000021221212222211112112111112211221111222121222221121212211222221111121221111111111111111111", "positions_angstrom": [[4.465, 3.764, 13.251], [1.844, 4.215, 13.652], [8.414, 9.722, 10.408], [0.303, -0.039, 11.07], [0.979, 6.568, 13.056], [10.452, 2.505, 11.437], [4.453, 9.65, 7.02], [8.008, 6.701, 19.382], [8.537, 1.467, 6.572], [6.251, 6.049, 17.025], [1.105, 5.529, 14.261], [7.376, 3.233, 5.259], [0.946, 4.693, 7.261], [2.972, 3.15, 13.197], [5.603, 0.189, 10.813], [6.876, 3.673, 9.182], [5.668, 2.308, 6.784], [5.172, 9.92, 12.132], [1.277, 3.213, 10.755], [7.638, 4.477, 6.3], [1.172, 4.787, 11.033], [6.982, 2.12, 9.726], [7.037, 1.801, 6.044], [3.736, 7.984, 9.079], [10.284, 1.06, 12.148], [9.878, 10.083, 9.748], [4.227, 7.091, 6.673], [0.634, 2.072, 6.852], [2.06, 8.692, 7.154], [8.59, 5.774, 12.794], [7.018, 4.751, 10.375], [2.307, 7.092, 10.975], [6.647, 9.497, 12.665], [10.115, 6.978, 10.96], [8.692, 0.684, 12.449], [10.15, 5.696, 7.284], [8.737, 7.013, 11.771], [1.544, 3.213, 7.59], [5.978, 0.838, 9.431], [6.539, 0.26, 5.667], [0.088, 8.867, 8.986], [5.784, 6.479, 8.649], [7.687, 3.846, 7.798], [4.573, 2.698, 7.91], [6.346, 6.214, 10.133], [3.775, 7.563, 10.604], [0.469, 8.68, 7.404], [9.09, 5.178, 6.159], [4.898, 6.395, 10.961], [5.279, 3.87, 8.824], [4.167, 8.712, 11.704], [10.352, 9.984, 6.628], [2.514, 2.622, 11.719], [8.122, 9.687, 12.015], [9.738, 0.863, 8.759], [2.368, 2.259, 16.017], [5.798, 6.813, 7.042], [0.978, 6.32, 11.422], [4.536, 1.378, 8.866], [9.944, 0.983, 7.158], [3.575, 8.362, 7.49], [7.397, 7.212, 10.851], [6.461, 5.6, 6.213], [8.47, 7.335, 15.862], [6.073, 9.755, 6.883], [4.466, 0.294, 13.257], [9.519, 5.755, 8.778], [6.605, 8.215, 6.731], [3.15, 3.108, 7.249], [6.627, 10.364, 8.299], [1.504, 2.949, 9.178], [10.481, 7.232, 6.887], [4.747, 0.416, 22.714], [7.494, 3.828, 15.097], [1.245, 7.137, 24.104], [1.242, 8.391, 22.521], [0.057, 6.376, 17.638], [6.494, 4.553, 23.004], [2.936, -0.83, 20.848], [1.247, 5.666, 22.716], [6.493, 3.178, 24.474], [8.241, 8.393, 22.521], [9.994, 4.554, 23.004], [4.747, 1.886, 24.106], [4.293, 9.154, 18.522], [1.123, 3.03, 20.33], [10.126, 0.371, 19.01], [0.82, 4.216, 18.762], [8.244, 5.669, 22.714], [9.235, 1.352, 17.493], [2.827, 0.819, 16.646], [1.248, 3.14, 22.524], [8.268, 4.15, 18.749], [6.52, 9.156, 20.765], [8.146, 5.661, 14.7], [1.317, 8.353, 20.452], [2.958, 0.115, 18.576], [2.996, 0.738, 24.532], [2.994, 3.179, 24.482], [0.43, 0.917, 13.626], [8.13, 2.989, 20.468], [9.99, 0.74, 24.531], [2.996, 5.99, 24.532], [6.34, 6.507, 14.275], [1.164, 9.392, 18.686], [6.507, 5.413, 18.813], [2.826, 3.619, 16.69], [6.494, 8.43, 24.479], [8.245, 0.421, 22.705], [4.745, 5.668, 22.712], [9.974, -0.803, 20.851], [9.992, -0.697, 23.005], [4.931, 2.862, 20.371], [6.493, 5.987, 24.531], [9.994, 5.989, 24.53], [4.751, 8.392, 22.519], [4.742, 3.141, 22.523], [2.994, -0.696, 23.004], [2.795, 7.128, 20.296], [8.882, 9.199, 18.531], [1.244, 0.416, 22.721], [4.617, 8.383, 20.309], [4.746, 7.137, 24.104], [9.771, 1.83, 20.356], [2.995, 8.43, 24.473], [8.245, 1.887, 24.1], [9.86, 0.982, 15.524], [6.568, 4.358, 20.908], [8.245, 3.145, 22.518], [6.499, 0.736, 24.528], [8.244, 7.138, 24.105], [9.993, 3.181, 24.475], [6.497, -0.699, 23.003], [2.966, 3.951, 20.708], [3.996, 1.405, 19.552], [9.767, 5.582, 19.282], [8.361, 8.411, 20.338], [9.996, 4.329, 20.92], [1.245, 1.889, 24.108], [1.392, 1.428, 19.146], [2.996, 4.551, 23.008], [9.99, 8.431, 24.476], [10.202, 7.131, 20.474], [5.229, 6.626, 19.696], [1.005, 4.64, 16.718], [4.365, 6.001, 13.535], [7.938, 1.175, 15.071], [6.841, 2.39, 13.398], [8.884, 8.414, 12.645], [9.836, 8.172, 17.0], [7.153, 2.331, 16.888], [1.973, 6.023, 15.52], [3.3, 5.489, 18.718], [6.292, 7.971, 16.024], [0.733, 2.454, 15.996], [10.214, 5.06, 15.004], [2.857, 2.025, 14.431], [10.487, 9.729, 15.983], [2.524, -0.33, 14.151], [5.095, 3.945, 18.725], [6.662, 1.801, 20.173]]}, "run_times": ["melt and quench of 2 cells with the learned potential PET-MAD, 64 runs (161 atoms): 2,574 to 8,389 s each on 4 vCPUs (AMD EPYC, Intel Xeon).", "r²SCAN relaxation, 128 runs (161 atoms): 114 to 1,259 s each on 16 vCPUs (AMD EPYC, Intel Xeon).", "HSE06 single point, 4 runs (161 atoms): 429 to 962 s each on 16 vCPUs (AMD EPYC, Intel Xeon)."]}